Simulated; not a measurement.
{"formula": "ScRuIn", "space_group": "Cmcm", "property": "electric field gradients and quadrupole couplings", "method": {"name": "r²SCAN", "program": "dft", "known_error": "In our tests on 74 crystals, 83 quadrupole couplings of various elements lay typically 10% from the measured ones, and within 25% four times in five, though small ones can be far off."}, "notes": ["The gradients are for atoms at rest. Vzz is the tensor's principal value of largest size. A coupling is the size of eQVzz/h, for the isotope's tabulated quadrupole moment Q (Stone, IAEA, INDC(NDS)-0833, 2021).", "Spin–orbit coupling is left out, which can move the gradients at and beside In. In our tests it moved some heavy elements' by next to nothing, and Bi's in Bi₂Se₃ by over half."], "caution": "Some of these results are doubtful; see the notes after them.", "values": {"sites": {"Sc": {"Vzz_1e21_V_per_m2": 1.6, "asymmetry": 0.32, "isotope": "45Sc", "quadrupole_coupling_size_MHz": 8.53, "highest_NQR_line_MHz": 1.81}, "Ru": {"Vzz_1e21_V_per_m2": 2.39, "asymmetry": 0.22, "isotope": "101Ru", "quadrupole_coupling_size_MHz": 26.6, "highest_NQR_line_MHz": 7.91}, "In": {"Vzz_1e21_V_per_m2": -6.96, "asymmetry": 1.0, "isotope": "115In", "quadrupole_coupling_size_MHz": 130, "highest_NQR_line_MHz": 19.8}}}, "structure": {"cell": {"a": 4.553, "b": 10.705, "c": 4.575}, "sites": [["Sc", "4c", 0, 0.1131, 0.25], ["Ru", "4c", 0, 0.7546, 0.25], ["In", "4c", 0, 0.3995, 0.25]], "relaxed_in": "r²SCAN", "starting_structure": "a calculated one from the Open Quantum Materials Database"}, "ground_state": {"method": "r²SCAN", "program": "dft", "energy_above_hull_meV_per_atom": 20, "magnetic_order": "none"}, "notes_on_the_results": {"notes": ["By Löwdin's projections, In's p orbital along the axis of Vzz holds 0.88 electrons, and the two across it 0.77 each on average. These counts move charge from anions to cations, so they compare only between sites with like neighbours, and to about 0.03 electron. In our tests an imbalance of under 0.2 electron followed the gradient poorly.", "At Sc and Ru, a coarser mesh of k-points may change the gradient by up to a quarter, or by 0.04 × 10²¹ V/m² where it is small.", "Where the asymmetry is near 1, Vzz's sign and axis say little.", "The remaining notes are on the crystal's structure and ground state.", "The crystal lies 20 meV per atom above another structure of this formula, one from Alexandria in space group I4mm."]}, "run_times": {"this_property": ["r²SCAN single point with electric field gradients (6 atoms, 3,456 k-points): 16 s on 16 vCPUs (AMD EPYC).", "r²SCAN single point with electric field gradients (6 atoms, 1,600 k-points): 28 s on 4 vCPUs (Intel Xeon).", "r²SCAN single point (6 atoms, 864 k-points): 26 s on 4 vCPUs (Intel Xeon).", "Together these used 7.9 vCPU-minutes."]}}